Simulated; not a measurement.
{"formula": "TiSn3O8", "space_group": "Immm", "property": "point defect", "of": {"defect": "Cl on O's site", "site": ["O", "8m", 0.2392, 0, 0.1906]}, "method": {"name": "HSE06 supercell at one k-point, with the atoms relaxed from where r²SCAN left them after a search in PBEsol, and corrected for its size, with r²SCAN's changes of energy in a larger supercell of 252 atoms", "program": "VASP 6.6.1, with our DFT code for the band gap and the permittivities, and pydefect 0.10.1 for the correction", "known_error": "Twenty donors' levels were 0.13 eV from measured ones on average, but the eight deeper than 0.1 eV were 0.3 off and the worst 1.2; those tests had no larger supercell and no relaxation in the hybrid."}, "notes": ["Only the nearest neighbours are listed, so longer bonds may be left out. An element's sites are numbered in the order in which the structure lists them.", "In such a compound of Ti, HSE06's gap may be too wide as well as too narrow, and the levels' depths err with it.", "The remaining notes are on the crystal's structure and ground state.", "The gap in r²SCAN is typically 20 to 30% too narrow, by our tests."], "caution": "Some of these results are doubtful; see the notes after them.", "structure": {"cell": {"a": 6.291, "b": 6.669, "c": 6.681}, "sites": [["Ti", "2a", 0, 0, 0], ["Sn", "2b", 0, 0.5, 0.5], ["Sn", "4f", 0.2492, 0.5, 0], ["O", "4g", 0, 0.2997, 0], ["O", "4h", 0, 0.1964, 0.5], ["O", "8m", 0.2392, 0, 0.1906]], "relaxed_in": "r²SCAN", "starting_structure": "an ordered model of a disordered alloy, made by putting other elements into a structure from the Materials Project or the Crystallography Open Database and relaxing it with the learned potential PET-OMat"}, "values": {"host_band_gap_eV": 3.78, "stable_charges": [1, 0], "further_charges_may_be_stable": true, "transition_levels": [{"charges": "+1/0", "above_valence_band_eV": 3.18, "below_conduction_band_eV": 0.6}], "capture_of_a_carrier": {"charge_before": 0, "captures": "hole", "zero_phonon_line_eV": 3.18, "relaxation_energy_eV": 0.93, "mean_phonon_energy_meV": 75, "huang_rhys_factor": 12.4, "classical_barrier_to_nonradiative_capture_eV": 1.35, "emission_peak_if_radiative_eV": 2.24, "emission_width_at_300_K_eV": 0.66}}, "ground_state": {"method": "r²SCAN", "program": "our DFT code", "energy_above_hull_meV_per_atom": 28, "magnetic_order": "none"}, "notes_on_the_results": {"notes": ["Charges from +1 to −1 were calculated, in a supercell of 96 atoms whose images lie 11.3 Å apart. There, at one mean-value k-point, away from Γ, VASP relaxed 25 defect structures with PBEsol, and then, with r²SCAN, the best at each charge that the defect held. A relaxation stops, often at its first step in the second functional, once it is predicted to gain under 4 meV more in the first or 8 meV in the second, and that gain is counted. One that runs out of steps may have up to 50 meV left. The size correction (after Kumagai and Oba) uses a static permittivity of 19 to 23 by axis. Each of three sites of O had its own search through the charges. The numbers here are for the site O3, on which the defect costs least in r²SCAN, to within 0.05 eV, at a charge of 0.", "VASP then relaxed the perfect cell and two of the defect's structures in HSE06, on the same lattice. The perfect cell's atoms moved by up to 0.01 Å, which gained 0.01 eV, and the defect's structures were given the same moves beforehand. The valence-band top is the perfect cell's highest level, moved by r²SCAN's step from its k-point to the true top. The gap of 3.78 eV is HSE06's by our DFT code on r²SCAN's structure, plus the 0.02 eV by which relaxing widened it at the cell's k-point. These values leave out spin–orbit coupling, which hardly changes the ground state's gap.", "With r²SCAN, VASP also relaxed the states that are stable or nearly so in a larger supercell, of 252 atoms whose images lie 14.8 Å apart, and corrected them likewise. That changed their energies by −0.12 eV at +1 and −0.10 eV at 0. HSE06 wasn't run in that cell, and its energies at those charges are given the same changes.", "As the Fermi level rises through the gap, the defect's charge goes from +1 to 0. (+1/0) lies 3.18 eV above the valence-band top and 0.60 eV below the conduction-band bottom. No negative state was found to be stable in the gap (but no starting structure put a second electron into the first one's distortion).", "Counting from the valence-band top, the study from r²SCAN's energies, in HSE06's gap of 3.76 eV on r²SCAN's structure, has (+1/0) at 3.14 eV. That study's energy at a charge of 0 isn't plain r²SCAN's, whose self-interaction tends to spread a carrier. The trapped electron's energy is taken from its orbital, as calculated in the same structure without that carrier.", "At a charge of +1, it has 2 Sn at 2.34 to 2.39 Å, 1 Ti at 2.37 Å and 2 O at 2.65 to 2.84 Å, where O had 1 Ti at 1.97 Å, 2 Sn at 2.07 Å and 2 O at 2.54 to 2.87 Å. At a charge of 0, with one unpaired electron and 89% of the atoms' spin on one Ti, it has 1 Ti at 2.32 Å, 2 Sn at 2.34 to 2.38 Å and 1 O at 2.71 Å, where O had 1 Ti at 1.97 Å, 2 Sn at 2.07 Å and 1 O at 2.54 Å.", "The defect's own relaxation in HSE06 gained 0.02 eV at +1 and 0.02 eV at 0. With self-interaction taken out, the study in r²SCAN traps an electron 0.63 eV from the conduction-band bottom, at a charge of 0. Methods can differ by half an eV or more on such a carrier, even on one structure.", "At a charge of 0 the defect can capture a hole from the valence-band top, which frees 3.18 eV. The atoms then move, by 1.7 amu^½ Å in mass-weighted distance, and give 0.93 eV to phonons, so the emission peaks at 2.24 eV. Of that relaxation, 0.29 eV is the correction for the cell's size, mostly for the ions' polarisation beyond it. The motion and its forces are only those within the cell. By the forces that set off that motion, the phonons' mean energy is 75 meV, and so the Huang–Rhys factor is 12. That makes the band 0.62 eV wide at half its height in the cold, and 0.66 eV at 300 K. The two states' parabolas cross 1.4 eV up, which is the classical barrier to capture without light. Any error in HSE06's gap passes into these energies. Stiff modes rule the phonons' mean energy, so the Huang–Rhys factor is a lower bound. In our one test, HSE06 put the emission of C in GaN 0.6 eV too low.", "At a charge of −1 the extra electrons spread widely from each of the search's usual starting structures that settled in PBEsol, whose conduction band lies too low. A DX centre isn't ruled out.", "The levels on the other sites are only for information, and are from r²SCAN's energies in the first supercell, counted from HSE06's valence-band top. On O1 it costs 0.04 eV more in mid-gap, and has (+1/0) at 3.26 eV. On O2 it costs 0.75 eV more in mid-gap, and has (+1/0) at 3.26 eV."]}, "run_times": {"this_property": ["Our DFT code, r²SCAN single point (12 atoms, 4×4×4 k-mesh): 6 s on 4 vCPUs (Intel Xeon Platinum 8375C).", "Our DFT code, HSE06 single point with band energies (12 atoms, 4×4×4 k-mesh, bands at 1 k-point): 25 s on 16 vCPUs (Intel Xeon).", "Our DFT code, r²SCAN single point with band energies (12 atoms, 5×5×5 k-mesh, bands at 4 k-points): 8 s on 4 vCPUs (Intel Xeon 6975P-C).", "Our DFT code, r²SCAN DFPT Γ-point phonons, permittivity and Born charges with their ground state (12 atoms, 108 k-points, further k-points of its own for the field's response): 29 s on 16 vCPUs (Intel Xeon).", "pydefect, finite-size charge corrections, 40 runs: 2 to 3 s each on 4 vCPUs, summing to 86 s.", "Its runs, timed or not, include those on the perfect crystal, and the semilocal search for the defect's structures."]}}